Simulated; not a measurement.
{"material": "amorphous SiO₂/largely crystalline HfO₂ with an oxide layer of 75% Li and 25% Pr", "family": "dipole layers between amorphous silica and largely crystalline hafnia", "design": {"dopant": "Pr", "codopant": "Li", "share": 75}, "added_cations_1e14_per_cm2": {"Li": 5.44, "Pr": 1.81}, "method": "Learned potentials made this structure. NEP89 quenched the two films, and PET-MAD relaxed them, and then, with every mass set to 25 u, melted the middle of the stack at 5000 K, held it at 3200 K for 4.5 ps, cooled it to 1400 K in 9 ps and then to 100 K, and relaxed it. r²SCAN in our DFT code at 500 eV (PAW, Γ point, dipole correction) then relaxed it for up to 12 steps, towards 0.12 eV/Å. Atoms tagged 0 stayed where the potentials put them, and those tagged 2 moved as one body. The undoped stacks' and crystalline oxides' values were calculated beforehand in our DFT code, with the same PAW files. A threshold shift is the vacuum step of a blank, which is the same stack with a layer of HfO₂, less this stack's. The learned potential is poor for open 4f shells, so it melted La in place of Pr, and only the DFT relaxation tells the two apart. There Pr is trivalent, with its 4f electrons held in the core, so their levels are left out of the gap.", "check_against_measurements": "This method missed its check: for six elements, differences between mean shifts were 0.32 V off, where 0.25 was allowed and predicting no change gives 0.44. That supports a large change's direction, and not its size. The other quantities are unchecked. No measured shift was compared for Li. No measured shift was compared for Pr.", "limits": "There is no silicon channel, gate metal or fixed charge, and the layer was put at the interface by hand. The potentials have no explicit long-range electrostatics. PET-MAD's energies favour large dipoles more than r²SCAN's do, so it probably exaggerates differences between layers. The slab's free faces can set its gap. The melt's height is fixed by an assumed volume for each oxide, which the added thickness mostly repeats.", "note": "This is one small glass. Its step scatters from glass to glass by 0.6 to 1.2 V, depending on the layer, so only the mean of many is a prediction. A state's shares are as our DFT code divides it among the atoms, and another division would give other shares.", "caution": "Some of these results are doubtful; see the notes after them.", "zero_of_the_shifts": "The blank only adds HfO₂ to HfO₂, which should shift nothing, yet its vacuum step lies 0.26 ± 0.05 V from that of the stack with no layer, for an unknown cause. So the zero of these shifts is unsure by about that much, and those from the blank were mostly more negative than the measured ones.", "threshold_shift_of_all_cells_V": {"mean": -0.906, "standard_error": 0.068, "cells": 128, "mean_from_the_stack_with_no_layer": -0.641}, "r2SCAN": {"vacuum_step_hafnia_less_silica_eV": 0.027, "slab_gap_eV": 4.232, "highest_filled_state_shares": {"O": 0.95, "Si": 0.0, "Hf": 0.05, "Li": 0.0, "Pr": 0.0}, "lowest_empty_state_shares": {"O": 0.72, "Si": 0.24, "Hf": 0.01, "Li": 0.01, "Pr": 0.02}, "threshold_shift_V": -0.977, "largest_force_left_eV_per_angstrom": 0.041, "dopants": {"Li": {"effective_coordination_number": 3.41, "oxygen_bond_angstrom": 1.96, "share_of_its_oxygens_on_Si": 0.45, "share_of_its_oxygens_on_Hf": 0.73}, "Pr": {"effective_coordination_number": 5.58, "oxygen_bond_angstrom": 2.432, "share_of_its_oxygens_on_Si": 0.64, "share_of_its_oxygens_on_Hf": 0.5}}, "Si_O_Si_bridges": 41, "oxygens_on_one_Si": 14, "O_O_bonds": 0}, "structure_from_the_learned_potentials": {"cell_angstrom": [10.5, 10.5, 28.0], "elements": "O O O O Si O O Si O O O Si O O Si O O Si O O O O O O O O O O Si O Si O Si O O Si O Si O O O O Si O Si O O Si O O Si Si Si O O Si O O O O O Si Si O Si Si O Si Si Si O O O O O O O O O O Hf Hf Hf Hf Hf O Hf O O Hf Hf O O O O O O O O Hf O O O Hf Hf O Hf O O Hf Hf O Hf O O Hf O O O O O O Hf O O Hf Hf Hf O O Hf Hf Hf O Hf O O O O O O O O O Li O Li Li O Li O Pr O Li Li O O Pr", "tags": "01000010101100001000110010110110011101110110101010101000111111100011011021212121222121112212122222112212122111122221211112211211211122221111122111111111111111", "positions_angstrom": [[1.927, 1.31, 7.893], [0.008, 9.683, 12.56], [3.949, 4.829, 6.122], [0.362, 1.265, 5.772], [1.901, 1.433, 6.261], [4.692, 8.739, 5.638], [7.587, 5.928, 12.535], [2.369, 4.428, 6.252], [2.016, 0.5, 15.281], [0.579, 6.617, 7.696], [1.456, 4.081, 11.866], [6.232, 5.164, 12.14], [9.398, 4.539, 7.473], [5.057, 4.369, 8.323], [8.849, 8.543, 6.318], [2.846, 0.21, 5.746], [0.864, 9.46, 17.085], [0.757, 1.27, 9.01], [10.086, 7.746, 5.597], [2.122, 8.178, 6.117], [3.648, 3.737, 10.641], [2.839, 1.728, 12.112], [7.41, 8.107, 5.685], [7.438, 3.297, 8.698], [5.718, 1.915, 9.602], [5.612, 6.641, 6.932], [4.684, 7.884, 9.736], [9.386, 3.339, 11.572], [5.364, 5.053, 6.892], [10.177, 5.895, 12.036], [5.321, 8.796, 13.672], [6.166, 9.104, 7.756], [8.04, 3.655, 7.221], [6.026, 8.647, 12.19], [0.226, 5.058, 9.799], [8.403, 8.757, 9.375], [9.86, 1.13, 8.205], [2.022, 9.462, 15.944], [5.18, 7.365, 14.387], [1.224, 2.468, 9.99], [2.357, 2.89, 5.699], [7.8, 10.297, 9.473], [9.081, 6.072, 13.214], [6.804, 4.389, 6.411], [2.351, 2.91, 11.105], [1.598, 4.3, 7.708], [5.348, 6.288, 11.354], [5.981, 8.136, 6.448], [7.162, 1.138, 11.651], [1.528, 5.65, 5.498], [6.598, 0.652, 10.246], [9.491, 1.085, 6.618], [5.958, 3.495, 9.396], [8.904, 10.156, 6.166], [3.611, 9.394, 7.944], [0.962, 7.053, 6.179], [6.258, 9.636, 14.71], [9.677, 8.566, 10.331], [7.263, 7.765, 10.015], [0.835, 10.492, 10.027], [6.401, 4.048, 10.905], [0.491, 9.241, 11.014], [5.895, 7.735, 10.862], [8.875, 8.168, 7.892], [4.966, 9.235, 8.835], [0.256, 5.11, 8.211], [5.313, 4.544, 13.278], [10.431, 4.45, 11.332], [3.306, 9.262, 6.345], [10.309, 8.88, 13.985], [5.318, 10.16, 10.082], [8.444, 2.309, 6.398], [2.362, 6.644, 22.44], [2.625, 0.172, 18.902], [2.358, 1.395, 22.443], [2.889, 6.356, 13.106], [5.859, 9.085, 22.499], [7.531, 0.109, 16.816], [4.106, 1.435, 20.489], [3.52, 9.022, 16.372], [9.36, 5.273, 20.969], [4.11, 2.688, 22.073], [0.611, 7.937, 22.071], [8.862, 3.912, 15.934], [7.608, 7.938, 22.071], [1.134, 2.14, 17.718], [0.403, 3.885, 18.443], [7.801, 5.394, 16.686], [7.609, 1.437, 20.488], [0.61, 2.687, 22.072], [1.267, 2.499, 15.802], [2.36, 9.085, 22.503], [9.32, 0.172, 18.787], [0.611, 4.159, 20.683], [0.606, 1.436, 20.487], [2.36, 3.836, 22.501], [9.358, 6.642, 22.441], [7.607, 6.687, 20.486], [7.289, 2.721, 15.394], [4.067, 1.372, 18.382], [5.858, 6.644, 22.441], [9.36, 3.833, 22.494], [2.164, 4.985, 18.834], [2.362, 0.023, 20.974], [9.342, 9.562, 17.114], [5.859, 1.395, 22.443], [5.859, 5.274, 20.97], [3.142, 6.129, 16.367], [9.439, 9.784, 15.003], [7.492, 6.47, 18.223], [4.054, 5.8, 14.634], [7.609, 9.41, 20.683], [5.86, 0.024, 20.973], [9.36, 9.082, 22.494], [5.86, 3.835, 22.498], [7.641, 1.533, 18.347], [4.107, 6.685, 20.484], [6.103, 7.95, 17.726], [5.681, 0.059, 18.754], [0.418, 4.295, 16.487], [5.732, 5.462, 18.831], [4.109, 4.158, 20.684], [4.109, 7.936, 22.071], [8.998, 7.84, 17.848], [5.319, 1.751, 13.925], [7.61, 2.688, 22.072], [5.584, 9.572, 16.703], [5.293, 2.756, 15.838], [4.11, 9.408, 20.684], [3.618, 3.121, 17.452], [3.484, 1.07, 13.871], [3.984, 5.037, 17.775], [9.361, 0.023, 20.971], [0.613, 9.41, 20.684], [2.36, 5.273, 20.971], [7.609, 4.16, 20.682], [5.149, 4.703, 16.025], [6.03, 2.525, 17.831], [1.304, 8.598, 14.652], [9.47, 5.347, 18.9], [9.962, 2.204, 15.061], [9.36, 1.391, 22.444], [0.609, 6.684, 20.486], [3.055, 2.878, 14.817], [7.911, 2.776, 11.011], [8.993, 2.895, 17.879], [0.837, 0.563, 18.621], [0.048, 7.001, 18.7], [9.394, 7.56, 13.774], [4.664, 8.037, 19.148], [4.567, 0.866, 16.41], [7.902, 0.996, 14.031], [1.722, 8.241, 11.224], [2.458, 8.259, 13.108], [4.885, 2.936, 12.209], [3.907, 9.577, 13.448], [9.213, 4.936, 14.294], [2.751, 6.13, 10.97]]}, "structure_after_r2SCAN": {"cell_angstrom": [10.5, 10.5, 28.0], "elements": "O O O O Si O O Si O O O Si O O Si O O Si O O O O O O O O O O Si O Si O Si O O Si O Si O O O O Si O Si O O Si O O Si Si Si O O Si O O O O O Si Si O Si Si O Si Si Si O O O O O O O O O O Hf Hf Hf Hf Hf O Hf O O Hf Hf O O O O O O O O Hf O O O Hf Hf O Hf O O Hf Hf O Hf O O Hf O O O O O O Hf O O Hf Hf Hf O O Hf Hf Hf O Hf O O O O O O O O O Li O Li Li O Li O Pr O Li Li O O Pr", "tags": "01000010101100001000110010110110011101110110101010101000111111100011011021212121222121112212122222112212122111122221211112211211211122221111122111111111111111", "positions_angstrom": [[1.927, 1.31, 7.893], [0.027, 9.688, 12.451], [3.949, 4.829, 6.122], [0.362, 1.265, 5.772], [1.901, 1.433, 6.261], [4.692, 8.739, 5.638], [7.471, 5.95, 12.369], [2.369, 4.428, 6.252], [1.75, 0.5, 15.157], [0.579, 6.617, 7.696], [1.416, 4.113, 11.846], [6.135, 5.113, 12.068], [9.398, 4.539, 7.473], [5.057, 4.369, 8.323], [8.849, 8.543, 6.318], [2.846, 0.21, 5.746], [0.573, 9.444, 16.951], [0.757, 1.27, 9.01], [10.086, 7.746, 5.597], [2.122, 8.178, 6.117], [3.578, 3.689, 10.599], [2.677, 1.674, 12.05], [7.41, 8.107, 5.685], [7.438, 3.297, 8.698], [5.706, 1.857, 9.471], [5.612, 6.641, 6.932], [4.664, 7.85, 9.658], [9.339, 3.405, 11.485], [5.364, 5.053, 6.892], [10.104, 5.957, 11.96], [5.166, 8.782, 13.549], [6.166, 9.104, 7.756], [8.04, 3.655, 7.221], [5.919, 8.542, 12.113], [0.282, 5.108, 9.79], [8.368, 8.736, 9.362], [9.86, 1.13, 8.205], [1.763, 9.475, 15.844], [5.039, 7.402, 14.359], [1.136, 2.5, 9.964], [2.357, 2.89, 5.699], [7.766, 10.272, 9.442], [8.949, 6.141, 13.072], [6.804, 4.389, 6.411], [2.268, 2.901, 11.088], [1.598, 4.3, 7.708], [5.258, 6.184, 11.197], [5.981, 8.136, 6.448], [7.133, 1.145, 11.591], [1.528, 5.65, 5.498], [6.569, 0.632, 10.203], [9.491, 1.085, 6.618], [5.936, 3.447, 9.367], [8.904, 10.156, 6.166], [3.611, 9.394, 7.944], [0.962, 7.053, 6.179], [6.087, 9.676, 14.543], [9.642, 8.561, 10.299], [7.235, 7.714, 9.964], [0.854, 10.474, 9.972], [6.332, 3.944, 10.894], [0.488, 9.214, 10.927], [5.853, 7.638, 10.788], [8.875, 8.168, 7.892], [4.966, 9.235, 8.835], [0.256, 5.11, 8.211], [5.213, 4.555, 13.228], [10.402, 4.504, 11.311], [3.306, 9.262, 6.345], [10.161, 8.917, 13.848], [5.287, 10.139, 10.098], [8.444, 2.309, 6.398], [2.031, 6.696, 22.19], [2.295, 0.208, 18.654], [2.027, 1.446, 22.193], [2.805, 6.394, 12.969], [5.529, 9.136, 22.248], [7.28, 0.185, 16.572], [3.776, 1.486, 20.238], [3.265, 9.057, 16.279], [9.03, 5.324, 20.718], [3.78, 2.739, 21.822], [0.281, 7.988, 21.82], [8.611, 3.986, 15.754], [7.278, 7.988, 21.82], [0.812, 2.156, 17.49], [0.108, 3.894, 18.242], [7.501, 5.465, 16.414], [7.279, 1.488, 20.238], [0.28, 2.738, 21.821], [1.012, 2.544, 15.592], [2.03, 9.136, 22.252], [9.008, 0.224, 18.559], [0.281, 4.21, 20.432], [0.276, 1.487, 20.236], [2.03, 3.887, 22.25], [9.028, 6.692, 22.19], [7.277, 6.738, 20.236], [7.046, 2.807, 15.239], [3.74, 1.387, 18.131], [5.528, 6.695, 22.19], [9.03, 3.884, 22.244], [1.839, 5.026, 18.607], [2.032, 0.074, 20.723], [9.062, 9.59, 16.92], [5.529, 1.446, 22.193], [5.529, 5.325, 20.719], [2.884, 6.182, 16.202], [9.264, 9.848, 14.819], [7.192, 6.492, 17.988], [3.88, 5.852, 14.536], [7.279, 9.461, 20.432], [5.53, 0.075, 20.723], [9.03, 9.132, 22.244], [5.53, 3.886, 22.247], [7.355, 1.593, 18.113], [3.777, 6.736, 20.233], [5.813, 7.978, 17.521], [5.361, 0.073, 18.489], [0.175, 4.327, 16.297], [5.442, 5.484, 18.602], [3.779, 4.209, 20.433], [3.779, 7.987, 21.82], [8.685, 7.875, 17.621], [5.142, 1.751, 13.747], [7.28, 2.739, 21.821], [5.331, 9.602, 16.525], [5.048, 2.805, 15.641], [3.78, 9.459, 20.434], [3.283, 3.139, 17.254], [3.322, 1.021, 13.82], [3.677, 5.053, 17.612], [9.031, 0.074, 20.721], [0.283, 9.461, 20.434], [2.03, 5.324, 20.72], [7.279, 4.211, 20.431], [4.887, 4.73, 15.924], [5.706, 2.535, 17.628], [1.111, 8.564, 14.561], [9.152, 5.376, 18.643], [9.706, 2.246, 14.858], [9.03, 1.442, 22.193], [0.278, 6.735, 20.236], [2.851, 2.88, 14.638], [7.924, 2.743, 10.897], [8.697, 2.952, 17.676], [0.51, 0.595, 18.397], [-0.249, 7.01, 18.428], [9.188, 7.651, 13.588], [4.242, 8.113, 18.878], [4.287, 0.901, 16.123], [7.678, 1.014, 13.976], [1.696, 8.187, 11.061], [2.3, 8.235, 12.978], [4.777, 2.904, 12.196], [3.749, 9.54, 13.302], [9.073, 5.014, 14.152], [2.724, 6.093, 10.838]]}, "notes_on_the_results": {"known_limit": "Where our DFT code holds a lanthanide's 4f shell in the core, it uses pslibrary's PAW files with an added f projector. That projector was set by agreement with VASP, so a repeat in VASP isn't wholly independent. "}, "run_times": ["melt and quench of 2 cells with the learned potential PET-MAD, 64 runs (158 atoms): 2,025 to 6,160 s each on 4 vCPUs (AMD EPYC, Intel Xeon).", "r²SCAN relaxation in our DFT code, 128 runs (158 atoms): 114 to 981 s each on 16 vCPUs (AMD EPYC, Intel Xeon).", "HSE06 single point in our DFT code, 4 runs (158 atoms): 711 to 928 s each on 16 vCPUs (Intel Xeon)."]}